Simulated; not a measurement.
{"formula": "Sr2CeHgS5", "space_group": "Cmc2_1", "property": "electric field gradients and quadrupole couplings", "method": {"name": "r²SCAN+rVV10", "program": "dft", "known_error": "These runs use's own PAW data, which differ from the ground state's."}, "notes": ["The gradients are for atoms at rest. Vzz is the tensor's principal value of largest size. A coupling is the size of eQVzz/h, for the isotope's tabulated quadrupole moment Q (Stone, IAEA, INDC(NDS)-0833, 2021). A site's number counts its element's sites in the structure's order.", "Spin–orbit coupling is left out, which can move the gradients at and beside Ce and Hg. In our tests it moved some heavy elements' by next to nothing, and Bi's in Bi₂Se₃ by over half.", "We haven't compared a gradient at Hg with measurement, so the known error doesn't cover it.", "The remaining notes are on the crystal's structure and ground state.", "r²SCAN leaves the 4f electron of trivalent Ce at the Fermi level, which can make an insulator a metal. A partly filled 4f shell has several states in r²SCAN, and a calculation can end in one that is up to 0.1 eV per atom above the lowest.", "Without spin–orbit coupling, a narrow gap in r²SCAN+rVV10 of a compound of Sb, Te, Hg or Tl can be too wide as well as too narrow.", "With spin–orbit coupling a gap in r²SCAN+rVV10 is usually too narrow, so it needn't be nearer the real one than the gap without."], "caution": "Some of these results are doubtful; see the notes after them.", "values": {"sites": {"Sr1": {"Vzz_1e21_V_per_m2": 4.09, "asymmetry": 0.88, "isotope": "87Sr", "quadrupole_coupling_size_MHz": 30.2, "highest_NQR_line_MHz": 4.7}, "Sr2": {"Vzz_1e21_V_per_m2": 3.15, "asymmetry": 0.37, "isotope": "87Sr", "quadrupole_coupling_size_MHz": 23.3, "highest_NQR_line_MHz": 3.83}, "Ce": {"Vzz_1e21_V_per_m2": null}, "Hg": {"Vzz_1e21_V_per_m2": 43.1, "asymmetry": 0.49, "Vzz_axis": "at 89° to its shortest bond (to S)", "isotope": "201Hg", "quadrupole_coupling_size_MHz": 403, "highest_NQR_line_MHz": 209}, "S1": {"Vzz_1e21_V_per_m2": -7.92, "asymmetry": 0.77, "isotope": "33S", "quadrupole_coupling_size_MHz": 13.3, "highest_NQR_line_MHz": 7.26}, "S2": {"Vzz_1e21_V_per_m2": -1.16, "asymmetry": 0.07, "isotope": "33S", "quadrupole_coupling_size_MHz": 1.94, "highest_NQR_line_MHz": 0.972}, "S3": {"Vzz_1e21_V_per_m2": 1.23, "asymmetry": 0.29, "isotope": "33S", "quadrupole_coupling_size_MHz": 2.06, "highest_NQR_line_MHz": 1.04}, "S4": {"Vzz_1e21_V_per_m2": 0.98, "asymmetry": 0.9, "isotope": "33S", "quadrupole_coupling_size_MHz": 1.64, "highest_NQR_line_MHz": 0.922}, "S5": {"Vzz_1e21_V_per_m2": 12.5, "asymmetry": 0.07, "isotope": "33S", "quadrupole_coupling_size_MHz": 21.0, "highest_NQR_line_MHz": 10.5}}}, "structure": {"cell": {"a": 4.092, "b": 17.432, "c": 12.429}, "sites": [["Sr", "4a", 0, 0.1091, 0], ["Sr", "4a", 0, 0.1253, 0.3738], ["Ce", "4a", 0, 0.209, 0.6724], ["Hg", "4a", 0, 0.4634, 0.23], ["S", "4a", 0, 0.0564, 0.6166], ["S", "4a", 0, 0.2865, 0.0255], ["S", "4a", 0, 0.303, 0.3201], ["S", "4a", 0, 0.3612, 0.6815], ["S", "4a", 0, 0.4967, 0.9167]], "relaxed_in": "r²SCAN+rVV10", "starting_structure": "a calculated one from the Alexandria database"}, "ground_state": {"method": "r²SCAN+rVV10", "program": "dft", "energy_above_hull_meV_per_atom": 29, "magnetic_order": "none"}, "notes_on_the_results": {"notes": ["In 10²¹ V/m², Vzz comes out as +7.92 (asymmetry 0.01) at Ce. That isn't given as a value, since the f shell may be partly filled, and this calculation can't be relied on for which of its orbitals are filled.", "Where the asymmetry is near 1, Vzz's sign and axis say little.", "The remaining notes are on the crystal's structure and ground state.", "Its Ce comes out tetravalent, with no moment, which is doubtful in a compound without N, O, F or Cl: in our tests Ce was trivalent in all 30 such compounds that had a gap and a measured structure, though most of their formulas ask for that. So the real crystal, if it exists, may have moments on Ce, and then a narrower gap or none, whatever the method's usual error."]}, "run_times": {"this_property": ["r²SCAN+rVV10 single point with electric field gradients (18 atoms, 120 k-points): 1.9 min on 4 vCPUs (Intel Xeon)."]}}